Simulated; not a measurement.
{"material": "Hf₂Ga₃ on GaN(0001)", "family": "contacts to nitride semiconductors", "design": {"semiconductor": "GaN", "face": "(0001)", "contact": "Hf2Ga3"}, "name": "Hf₂Ga₃ on GaN(0001)", "semiconductor": "GaN", "semiconductor_face": "(0001)", "contact": "Hf2Ga3", "contact_structure": "relaxed from COD 1522706", "contact_space_group": "Fdd2", "spin": "none, so any magnetic order is left out", "terminating_element": null, "segregated_element": null, "method": "Periodic cells of alternating semiconductor and contact, each with two interfaces and its own orientation of the contact, which takes the strain. The learned potential PET-MAD chose each cell's endings and arrangement. Our DFT code then relaxed all but the semiconductor's middle in r²SCAN (PAW, 480 eV). A barrier joins r²SCAN's Fermi level to the bulk's HSE06 band edges through the electrostatic potential in that middle, with spin–orbit coupling in the valence edge. It is the named face's, and the interface energy is the mean of that face's and the opposite one's. The interface energy is against the bulk semiconductor and the strained contact, whose strain energy is the learned potential's, at the chemical potentials given, which are in the middle of any range that is left free, and against the pure element for any added atoms. That with no reservoir has each cell at the potentials that favour it least, of those that the two crystals allow. A relaxation has settled once its forces are under 0.12 eV/Å and the next step promises under 0.03 eV, or once they are under 0.35 eV/Å and two steps have gained under 0.03 eV.", "check_against_measurements": {"summary": "This method failed its comparison with measurements on such contacts. Against published electron barriers of 13 contacts on GaN and AlN, it was 1.16 eV off (root mean square), though studies of n-type and p-type layers differ by more than that among themselves. Within one study, the difference between two contacts was 1.00 eV off, which is worse than the 0.42 eV of predicting none. AlGaN₂, BN, most compounds and interface energies are unchecked. That comparison came before the search was made to favour stoichiometric faces, and a rerun of most of its cases was still worse than predicting none. The calculated gaps of GaN and AlN are 3.15 and 5.61 eV, against a measured 3.43 (Liu et al., MRS Proceedings) and 6.02 (Physical Review B 82, 075208, 2010). So these values are this method's, and aren't known to be a real contact's.", "properties": {}}, "notes": ["with one cell, the barrier is that of the arrangement found, and another search could give a different one", "on this polar face the barrier is rough, as the potential's slope in the semiconductor's middle is followed in a straight line to the face", "every interface is clean and at 0 K; the search lets the outer 3 to 4 Å of each crystal mix, which for a reactive metal can take up most or all of the contact, as that may be only 11 Å thick", "the search is short and can miss the lowest arrangement, and the barriers have no image lowering or band bending", "the k-mesh is shifted to leave out the zone's centre, so states at a band's very edge aren't sampled; a negative barrier means that the Fermi level lies in the band, and its size is rough", "VASP supplied the band edges' small steps from the k-mesh to the true extrema, and the spin–orbit shift", "in choosing the cells, any more or less N than a stoichiometric face has was priced at whichever end of the semiconductor's range of chemical potentials favours it least", "the search could add or remove outer atoms, so the element that meets the contact needn't be the one that usually ends this face"], "caution": "Some of these results are doubtful; see the notes after them.", "electron_barrier_eV": -0.12, "hole_barrier_eV": 3.27, "hse06_band_gap_eV": 3.15, "interface_energy_J_per_m2": 0.04, "interface_energy_with_no_reservoir_J_per_m2": 0.67, "values_are": "means over the cells", "cells_without_a_result": 0, "barrier_standard_error_eV": 0.27, "barrier_standard_error_is": "from the 0.27 eV by which such a contact's cells usually scatter", "chemical_potentials_against_the_elements_eV": {"Ga": -0.47, "N": -0.84, "Hf": -0.7}, "cells": [{"contact_face": "(010)", "contact_strains_percent": [2.1, 1.4], "area_angstrom2": 26.4, "formula": "Ga39Hf11N27", "electron_barrier_eV": -0.12, "hole_barrier_eV": 3.27, "interface_energy_J_per_m2": 0.04, "rough_electron_barrier_at_the_opposite_face_eV": 1.0, "k_mesh": [6, 6, 1], "largest_force_eV_per_angstrom": 0.086, "relaxation_settled": true, "thickest_mixed_layer_angstrom": 0.0, "contact_atoms": 26, "contact_atoms_over_3.6_angstrom_from_the_semiconductors": 17, "structure_from_the_learned_potential": {"lattice_angstrom": [[0.0, 5.523, 0.0], [-4.783, -2.761, 0.0], [-0.48, 0.554, 39.543]], "species": ["Ga", "Hf", "Ga", "Ga", "N", "N", "N", "Ga", "Ga", "Ga", "N", "N", "N", "Ga", "Ga", "Ga", "N", "N", "N", "Ga", "Ga", "Ga", "N", "N", "N", "Ga", "Ga", "Ga", "N", "N", "N", "Ga", "Ga", "Ga", "N", "N", "N", "Ga", "Ga", "Ga", "N", "N", "N", "Ga", "Ga", "Ga", "N", "N", "Ga", "Ga", "Ga", "N", "N", "N", "Hf", "N", "Hf", "Hf", "Ga", "Ga", "Ga", "Hf", "Ga", "Hf", "Ga", "Ga", "Hf", "Ga", "Hf", "Ga", "Ga", "Hf", "Ga", "Hf", "Ga", "Ga", "Hf"], "cartesian_positions_angstrom": [[-3.849, 1.545, -14.157], [-1.407, 2.802, -12.935], [-3.217, -0.384, -12.584], [-4.86, -2.44, -12.563], [-1.586, 2.769, -10.833], [-3.178, -0.01, -10.643], [-0.006, 0.006, -10.627], [-3.176, 1.842, -10.086], [-1.588, 4.595, -10.034], [-0.001, 1.856, -10.016], [-3.175, 1.845, -8.13], [-1.591, 4.59, -8.1], [-0.009, 1.85, -8.089], [-4.774, 2.758, -7.463], [-3.184, 0.007, -7.46], [-1.6, 2.761, -7.439], [-3.187, 0.002, -5.514], [0.003, -0.001, -5.516], [-1.595, 2.761, -5.502], [0.003, 1.84, -4.866], [-1.592, -0.917, -4.864], [-3.188, 1.841, -4.861], [0.0, 1.841, -2.917], [-1.594, -0.92, -2.917], [-3.188, 1.841, -2.917], [-3.188, 0.0, -2.277], [0.0, 0.0, -2.277], [-1.594, 2.761, -2.277], [-3.188, 0.0, -0.32], [0.0, 0.0, -0.32], [-1.594, 2.761, -0.32], [0.0, 1.841, 0.32], [-1.594, -0.92, 0.32], [-3.188, 1.841, 0.32], [0.0, 1.841, 2.277], [-1.594, -0.92, 2.277], [-3.188, 1.841, 2.277], [-3.188, 0.0, 2.917], [0.0, 0.0, 2.917], [-1.594, 2.761, 2.917], [-3.192, -0.01, 4.888], [-0.007, 0.001, 4.888], [-1.592, 2.759, 4.888], [-0.002, 1.838, 5.508], [-1.596, -0.923, 5.498], [-3.191, 1.838, 5.471], [-3.19, 1.838, 7.429], [-1.595, -0.922, 7.486], [0.022, -0.027, 8.068], [-1.631, 2.752, 8.067], [-3.179, 0.031, 8.067], [-4.786, -0.923, 7.513], [-1.709, 2.718, 10.041], [-3.165, 0.113, 10.036], [-0.002, 1.835, 10.778], [-4.693, 2.676, 10.043], [-1.596, 4.597, 10.885], [-3.186, 1.828, 11.302], [-3.282, -1.186, 13.192], [-0.462, 3.344, 13.182], [-1.039, 0.677, 13.259], [-3.209, 1.904, 14.7], [-1.716, 4.258, 15.272], [0.048, 1.933, 15.835], [-2.318, 0.606, 16.941], [0.087, 4.735, 17.084], [-2.294, 3.301, 17.899], [-4.102, -0.217, 18.623], [-1.011, 0.479, 19.4], [-3.368, 1.942, 20.19], [-1.008, 3.306, 20.429], [-3.388, -0.867, 21.354], [-1.657, 1.282, 22.05], [0.002, 4.641, 22.662], [-2.458, 3.29, 23.727], [0.071, 1.984, 23.935], [-2.172, 0.483, 24.682]]}, "structure_relaxed_in_r2scan": {"lattice_angstrom": [[0.0, 5.523, 0.0], [-4.783, -2.761, 0.0], [-0.465, 0.686, 39.51]], "species": ["Ga", "Hf", "Ga", "Ga", "N", "N", "N", "Ga", "Ga", "Ga", "N", "N", "N", "Ga", "Ga", "Ga", "N", "N", "N", "Ga", "Ga", "Ga", "N", "N", "N", "Ga", "Ga", "Ga", "N", "N", "N", "Ga", "Ga", "Ga", "N", "N", "N", "Ga", "Ga", "Ga", "N", "N", "N", "Ga", "Ga", "Ga", "N", "N", "Ga", "Ga", "Ga", "N", "N", "N", "Hf", "N", "Hf", "Hf", "Ga", "Ga", "Ga", "Hf", "Ga", "Hf", "Ga", "Ga", "Hf", "Ga", "Hf", "Ga", "Ga", "Hf", "Ga", "Hf", "Ga", "Ga", "Hf"], "cartesian_positions_angstrom": [[-3.835, 1.562, -14.114], [-1.356, 2.754, -12.984], [-3.21, -0.384, -12.553], [-4.945, -2.447, -12.55], [-1.585, 2.774, -10.834], [-3.18, -0.012, -10.617], [-0.015, 0.002, -10.61], [-3.175, 1.848, -10.102], [-1.592, 4.583, -10.03], [-0.016, 1.857, -10.027], [-3.176, 1.848, -8.12], [-1.594, 4.586, -8.079], [-0.013, 1.85, -8.079], [-4.776, 2.757, -7.475], [-3.188, 0.008, -7.473], [-1.602, 2.757, -7.438], [-3.189, 0.003, -5.511], [0.002, -0.001, -5.512], [-1.596, 2.76, -5.491], [0.003, 1.839, -4.875], [-1.594, -0.918, -4.875], [-3.191, 1.84, -4.87], [0.0, 1.841, -2.917], [-1.594, -0.92, -2.917], [-3.188, 1.841, -2.917], [-3.188, 0.0, -2.277], [0.0, 0.0, -2.277], [-1.594, 2.761, -2.277], [-3.188, 0.0, -0.32], [0.0, 0.0, -0.32], [-1.594, 2.761, -0.32], [0.0, 1.841, 0.32], [-1.594, -0.92, 0.32], [-3.188, 1.841, 0.32], [0.0, 1.841, 2.277], [-1.594, -0.92, 2.277], [-3.188, 1.841, 2.277], [-3.188, 0.0, 2.917], [0.0, 0.0, 2.917], [-1.594, 2.761, 2.917], [-3.188, -0.004, 4.878], [-0.002, 0.008, 4.879], [-1.586, 2.765, 4.879], [0.002, 1.844, 5.523], [-1.592, -0.918, 5.51], [-3.186, 1.843, 5.48], [-3.184, 1.845, 7.421], [-1.59, -0.915, 7.476], [0.031, -0.025, 8.094], [-1.629, 2.76, 8.095], [-3.172, 0.042, 8.096], [-4.779, -0.915, 7.508], [-1.703, 2.747, 10.04], [-3.157, 0.118, 10.043], [-0.005, 1.846, 10.754], [-4.687, 2.683, 10.038], [-1.588, 4.621, 10.892], [-3.178, 1.849, 11.398], [-3.281, -1.239, 13.18], [-0.42, 3.343, 13.184], [-1.05, 0.695, 13.232], [-3.176, 1.879, 14.713], [-1.683, 4.267, 15.283], [0.045, 1.877, 15.819], [-2.315, 0.566, 16.952], [0.096, 4.698, 17.102], [-2.302, 3.264, 17.9], [-4.123, -0.249, 18.602], [-1.024, 0.45, 19.403], [-3.394, 1.897, 20.17], [-1.027, 3.285, 20.427], [-3.402, -0.891, 21.32], [-1.689, 1.273, 22.03], [-0.021, 4.628, 22.667], [-2.464, 3.3, 23.694], [0.057, 1.944, 23.916], [-2.237, 0.494, 24.645]]}}], "notes_on_the_results": {"notes": ["at electron barriers under 0.29 eV the Fermi level is inside r²SCAN's own conduction band, whose electrons may hold the barrier up", "the search could add or remove atoms at the chemical potentials given, as if from a reservoir, and the interface energy includes what that gained; had the two crystals been their only source, with pure elements left over, the same cells would give 0.67 J/m², or less if those elements reacted in turn"]}, "run_times": ["structure search with the learned potential PET-MAD (77 atoms): 436 s on 16 vCPUs (AMD EPYC).", "r²SCAN relaxation in our DFT code (77 atoms): 201 s on 16 vCPUs (AMD EPYC).", "r²SCAN single point in our DFT code (77 atoms): 274 s on 16 vCPUs (AMD EPYC)."]}